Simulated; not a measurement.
{"formula": "Na2LiCuBr5", "space_group": "Cmc2_1", "property": "magnetic ground state among collinear orders", "method": {"name": "r²SCAN+U+rVV10 (U = 3 eV on Cu)", "program": "dft", "known_error": "It can choose the wrong order, or give one to a crystal that really has none, and on three antiferromagnets of divalent Cu in our tests, r²SCAN with a U made the strongest coupling 1.3 to 1.9 times the measured one. Its competing phases and elements may have used any of our builds. Put on one zero, their energies agreed within 0.13 meV per atom in nine of ten, but about one magnetic run in fifty ended in another state."}, "notes": ["The moments are spins alone, and a site's is that within a sphere whose radius is about 0.4 of its atom's shortest bond.", "A label such as Br1 counts that element's sites, in the structure's order.", "In our tests on five chlorides and bromides, the gap in r²SCAN with a U was up to 1.5 eV too narrow."], "caution": "Some of these results are doubtful; see the notes after them.", "structure": {"cell": {"a": 3.987, "b": 19.348, "c": 11.326}, "sites": [["Na", "4a", 0, 0.0974, 0], ["Na", "4a", 0, 0.1137, 0.3611], ["Li", "4a", 0, 0.2284, 0.6825], ["Cu", "4a", 0, 0.4053, 0.1586], ["Br", "4a", 0, 0.0338, 0.7388], ["Br", "4a", 0, 0.3218, 0.3275], ["Br", "4a", 0, 0.3023, 0.0259], ["Br", "4a", 0, 0.3555, 0.6803], ["Br", "4a", 0, 0.5215, 0.4829]], "relaxed_in": "r²SCAN+U+rVV10 (U = 3 eV on Cu)", "starting_structure": "a calculated one from the Alexandria database"}, "values": {"magnetic_order": "antiferromagnetic", "kind_of_order_is_decided_in_this_method": true, "net_moment_μB_per_formula_unit": 0.0, "site_moments_μB": {"Cu": [0.45, -0.45], "Br1": [0.07, -0.07], "Br2": [0.09, -0.09], "Br3": [0.06, -0.06], "Br5": [0.11, -0.11]}, "list_of_orders": [{"order": "the ground state's order (spins opposed in none of the Cu–Cu pairs at 3.99 Å, all at 6.75 Å and all at 8.49 Å)", "energy_meV_per_magnetic_atom": -14.1}, {"order": "spins opposed in none of the Cu–Cu pairs at 3.99 Å, all at 6.75 Å and none at 8.49 Å", "energy_meV_per_magnetic_atom": -10.0}, {"order": "spins opposed in all of the Cu–Cu pairs at 3.99 Å, none at 6.75 Å and half at 8.49 Å", "energy_meV_per_magnetic_atom": -8.5}, {"order": "spins opposed in none of the Cu–Cu pairs at 3.99 Å, half at 6.75 Å and half at 8.49 Å", "energy_meV_per_magnetic_atom": -7.5}, {"order": "parallel spins", "energy_meV_per_magnetic_atom": 0}]}, "ground_state": {"method": "r²SCAN+U+rVV10", "program": "dft", "energy_above_hull_meV_per_atom": 51}, "notes_on_the_results": {"notes": ["By their coarse meshes of k-points, the list's energies can be several meV off.", "The crystal's relaxation moved far from the starting structure.", "Spins are parallel out to 3.99 Å, and opposed in all of the Cu–Cu pairs at 6.75 Å and in all at 7.84 Å. The spins form alternating (001) layers, 5.7 Å apart.", "This is the lowest state found from 14 collinear starts. The list's distances and energies, per Cu, are from rougher runs with fewer k-points, on the structure relaxed from parallel spins. With the full k-points, and relaxed only where that promised a gain, this state lies 13.8 meV per Cu below parallel spins. Relaxing this order promised next to no gain, so its structure is the one to which the parallel start relaxed. The list leaves out further states, from −5.1 up.", "The electrons with a U may settle in several states, and this is the lowest that a search found in this cell."]}}